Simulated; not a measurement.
{"formula": "C30H40Br2O2S2", "space_group": "P-1", "property": "relaxed structure and formation energy", "method": {"name": "r²SCAN+rVV10", "program": "dft", "known_error": "On molecular and organic crystals with hydrogen in our tests, none with a Hubbard U, it put 14 formation energies 0.1 eV per atom below their measured enthalpies, and made volumes 5% too small, on average. Its competing phases and elements may have used any of our builds. Put on one zero, their energies agreed within 0.13 meV per atom in nine of ten, but about one magnetic run in fifty ended in another state."}, "notes": ["The hull is built from a list of measured and predicted phases of these elements, in the same method. Most of those were relaxed by a learned potential and then loosely by DFT, which in a few left the potential's cell as it was.", "The formation energy leaves out zero-point energy, which matters with so much hydrogen.", "The cohesive energy is relative to free atoms, and not to free molecules.", "An organic compound can lie far above the hull and still keep, since its bonds change only over high barriers.", "The groups are judged by their atoms' distances, and leave out bonds to metals.", "A label such as C1 counts that element's sites, in the structure's order.", "The formation energy is relative to graphite, H₂ molecules, O₂ molecules, orthorhombic S₈ and solid Br₂.", "Our list of phases has no other structure of this formula, so none was compared.", "In a crystal of molecules, the gap in r²SCAN+rVV10 was typically 35 to 45% narrower than by G₀W₀ in our tests."], "values": {"formation_energy_eV_per_atom": -0.121, "energy_above_hull_meV_per_atom": 132, "cohesive_energy_eV_per_atom": 4.59, "band_gap_eV": 3.14, "gap_is_direct": true, "least_direct_gap_eV": 3.14, "density_g_per_cm3": 1.56, "volume_Å3_per_atom": 9.19, "magnetic_order": "none", "covalent_groups_of_non_metals_per_formula_unit": {"C30H40Br2O2S2": 1}, "dimensions_of_bonding": 0, "is_polar": false, "nearest_neighbours_Å": {"C–H": 1.08, "C–O": 1.36, "C–C": 1.37, "C–S": 1.72, "C–Br": 1.89}, "neighbours": {"C1, C3, C4, C7, C8 and C13": "2 H at 1.09 to 1.10 Å (106 to 107° apart) and 2 C at 1.49 to 1.54 Å (C–C–C 113 to 114°)", "C2": "3 H at 1.09 Å and 1 O at 1.43 Å", "C5 and C14": "2 C at 1.37 to 1.50 Å (128 to 130° apart) and 1 S at 1.72 to 1.73 Å", "C6 and C10": "1 H at 1.08 Å and 2 C at 1.37 to 1.42 Å (C–C–C 112 to 122°)", "C9": "3 H at 1.09 Å and 1 C at 1.52 Å", "C11": "1 O at 1.36 Å and 2 C at 1.39 and 1.40 Å", "C12": "2 C at 1.37 and 1.42 Å (116° apart) and 1 Br at 1.89 Å", "C15": "3 C (1 at 1.39, 1 at 1.40 and 1 at 1.51 Å)", "H1, H2, H3, H4, H5, H6, H7, H8, H9, H10, H11, H12, H13, H14, H15, H16, H17, H18, H19 and H20": "1 C at 1.08 to 1.10 Å", "O": "2 C at 1.36 and 1.43 Å (116° apart)", "S": "2 C at 1.72 and 1.73 Å (94° apart)", "Br": "1 C at 1.89 Å"}, "lowest_mixture_of_other_formulas": [{"formula": "CH4", "space_group": "I-43m", "share_of_atoms": 0.559, "formation_energy_eV_per_atom": -0.258, "structure_is_from": "the Materials Project"}, {"formula": "C", "share_of_atoms": 0.283}, {"formula": "(H3O)Br", "space_group": "R3m", "share_of_atoms": 0.132, "formation_energy_eV_per_atom": -0.827, "structure_is_from": "the Materials Project"}, {"formula": "S", "share_of_atoms": 0.026}], "energy_above_that_mixture_meV_per_atom": 132}, "structure": {"cell": {"a": 4.507, "b": 7.755, "c": 20.233, "alpha": 97.87, "beta": 93.56, "gamma": 91.56}, "sites": [["C", "2i", 0.0044, 0.4166, 0.2015], ["C", "2i", 0.0071, 0.1911, 0.5614], ["C", "2i", 0.0446, 0.4607, 0.9096], ["C", "2i", 0.0429, 0.7301, 0.1136], ["C", "2i", 0.145, 0.6898, 0.7531], ["C", "2i", 0.1746, 0.8673, 0.7587], ["C", "2i", 0.2018, 0.5507, 0.8584], ["C", "2i", 0.1993, 0.8164, 0.0613], ["C", "2i", 0.2705, 0.0095, 0.0837], ["C", "2i", 0.2871, 0.5047, 0.4485], ["C", "2i", 0.3387, 0.6501, 0.4969], ["C", "2i", 0.3438, 0.9221, 0.7081], ["C", "2i", 0.383, 0.1998, 0.3971], ["C", "2i", 0.4401, 0.7917, 0.6628], ["C", "2i", 0.4452, 0.3538, 0.4507], ["H", "2i", 0.0898, 0.5406, 0.2295], ["H", "2i", 0.0595, 0.7993, 0.0144], ["H", "2i", 0.0986, 0.0621, 0.5544], ["H", "2i", 0.075, 0.9557, 0.7964], ["H", "2i", 0.1144, 0.7918, 0.3932], ["H", "2i", 0.0662, 0.0807, 0.0912], ["H", "2i", 0.159, 0.1996, 0.8739], ["H", "2i", 0.1537, 0.4673, 0.0763], ["H", "2i", 0.117, 0.5054, 0.4084], ["H", "2i", 0.1872, 0.2899, 0.5655], ["H", "2i", 0.1907, 0.4693, 0.9554], ["H", "2i", 0.1975, 0.3465, 0.1833], ["H", "2i", 0.1866, 0.7439, 0.1599], ["H", "2i", 0.145, 0.1924, 0.3815], ["H", "2i", 0.2997, 0.6763, 0.8825], ["H", "2i", 0.3868, 0.4725, 0.8403], ["H", "2i", 0.4047, 0.7485, 0.0501], ["H", "2i", 0.3915, 0.0689, 0.0469], ["H", "2i", 0.406, 0.0301, 0.1311], ["H", "2i", 0.4328, 0.0789, 0.417], ["O", "2i", 0.1887, 0.7998, 0.4961], ["S", "2i", 0.3233, 0.5947, 0.6851], ["Br", "2i", 0.4318, 0.1611, 0.7055]], "relaxed_in": "r²SCAN+rVV10", "before_relaxation": {"source": "a measured one from the Crystallography Open Database", "space_group": "P-1", "cell": {"a": 4.665, "b": 7.757, "c": 20.266, "alpha": 96.79, "beta": 94, "gamma": 92}, "sites": [["C", "2i", 0.0033, 0.4241, 0.205], ["C", "2i", 0.0035, 0.194, 0.559], ["C", "2i", 0.0357, 0.4545, 0.9067], ["C", "2i", 0.055, 0.7352, 0.1159], ["C", "2i", 0.1452, 0.6834, 0.7499], ["C", "2i", 0.1771, 0.8609, 0.7549], ["C", "2i", 0.1918, 0.544, 0.8556], ["C", "2i", 0.207, 0.8206, 0.0645], ["C", "2i", 0.287, 0.0109, 0.0861], ["C", "2i", 0.2902, 0.5054, 0.4492], ["C", "2i", 0.3423, 0.647, 0.4976], ["C", "2i", 0.343, 0.9139, 0.7051], ["C", "2i", 0.3872, 0.2044, 0.3974], ["C", "2i", 0.4364, 0.7863, 0.6611], ["C", "2i", 0.4482, 0.3571, 0.4511], ["H", "2i", 0.0681, 0.5349, 0.2297], ["H", "2i", 0.0838, 0.8102, 0.0235], ["H", "2i", 0.0915, 0.0835, 0.5547], ["H", "2i", 0.0989, 0.9367, 0.7872], ["H", "2i", 0.1002, 0.7941, 0.4016], ["H", "2i", 0.1152, 0.074, 0.0918], ["H", "2i", 0.1149, 0.2011, 0.8737], ["H", "2i", 0.1343, 0.4822, 0.0828], ["H", "2i", 0.1478, 0.5097, 0.415], ["H", "2i", 0.1497, 0.2854, 0.5621], ["H", "2i", 0.1604, 0.4607, 0.9474], ["H", "2i", 0.1715, 0.3654, 0.19], ["H", "2i", 0.1806, 0.7418, 0.1563], ["H", "2i", 0.185, 0.2001, 0.3821], ["H", "2i", 0.2762, 0.6545, 0.8769], ["H", "2i", 0.3472, 0.4728, 0.8407], ["H", "2i", 0.3803, 0.7595, 0.0553], ["H", "2i", 0.3929, 0.0566, 0.0526], ["H", "2i", 0.4033, 0.0227, 0.1275], ["H", "2i", 0.4256, 0.0977, 0.4164], ["O", "2i", 0.1894, 0.7956, 0.4977], ["S", "2i", 0.3189, 0.5895, 0.6835], ["Br", "2i", 0.4356, 0.1525, 0.7018]]}}, "measured": ["Measured at 100 K: a = 4.665 Å, b = 7.757 Å, c = 20.266 Å, α = 96.79°, β = 94.00° and γ = 92.00° (Tylleman et al., Organic letters, 2011; COD 1502476). The relaxed volume is 3.7% smaller. In the measured cell, the relaxed fractional coordinates put every atom but H within 0.10 Å of its measured place, and every H within 0.26 Å. A measured place of H is often rough, above all where it was found with X-rays, which hardly see H and put it too near the atom that it is bonded to."], "notes_on_the_results": {"notes": ["DFT reaches this structure both by itself and after a learned potential has taken the relaxation's first steps. No distortion of lower symmetry was looked for, except any that an order of spins or orbitals brings, so the crystal may be unstable against one.", "The strongest bonds, judged by their lengths, form separate C₃₀H₄₀O₂S₂Br₂ groups, and the shortest contact between those is H–O at 2.27 Å. Between atoms other than H it is C–O at 3.29 Å.", "No moments survive from a start with parallel spins.", "The band gap is direct, at the zone-boundary point k = (0.5, −0.5, 0). The conduction bands are as low at a point near k = (0.4, 0.47, −0.47), to within 0.01 eV. Here k is in the reciprocal axes of the conventional cell."]}, "run_times": {"relaxation_and_ground_state": ["The learned potential PET-MAD, first guess at the structure, which DFT may not use (76 atoms): 46 s on 4 vCPUs (AMD EPYC).", "r²SCAN+rVV10 single point, 2 runs (76 atoms, 15 k-points, spin-polarised): 15 s each on 16 vCPUs (Intel Xeon).", "r²SCAN+rVV10 relaxation, 4 runs (76 atoms): from 11 s (15 k-points, 2 steps) to 68 s (15 k-points, 13 steps) on 16 vCPUs (Intel Xeon), summing to 2.5 min.", "r²SCAN+rVV10 single point with band energies, 3 runs (76 atoms, 15 k-points): from 8 s (bands at 15 k-points) to 42 s (bands at 33 k-points) on 16 vCPUs, summing to 77 s.", "Together these used 72 vCPU-minutes."]}}